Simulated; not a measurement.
{"series": "Loss of F from SeFZ as a radical, in the gas", "what_changes": "the ligand Z, which stays", "about": "These values are gathered from the members' own records, and the series may have further members that aren't given here. A pair of members is compared in the methods that have both. The methods disagree on it if two put it in opposite orders, each by more than any stated margin, and it's otherwise too close to tell if one is within that margin. Signs are counted likewise. A percentage is null where the mean size is within the margin. Agreement between methods doesn't show that they're right.", "quantities": [{"quantity": "the reaction's enthalpy at 298 K, in kJ/mol", "methods_and_checks": ["Single points, in Gaussian bases, on PBE0-D3(BJ) structures, with shared vibrational and spin–orbit terms. CCSD(T) is in a triple-zeta basis, with MP2's correction to quadruple zeta. A member may never have been made. The check that follows covers only the members that are marked as within it. On 36 measured main-group bond enthalpies (nearly all to H, halogens or alkyls, and none of them to Ga or In), ωB97M-V is off by a mean of 10 kJ/mol (3.1%), and passes the marks that were set beforehand."], "members": [{"member": "SeHF (Z = H)", "note": "It's within the check.", "ωB97M-V": 321.2, "PBE0-D3(BJ)": 315.4, "r²SCAN-D4": 320.4, "ωB97M(2)": 322.4, "CCSD(T)": 313.5}, {"member": "SeMeF (Z = Me)", "note": "It's within the check.", "ωB97M-V": 336.8, "PBE0-D3(BJ)": 329.5, "r²SCAN-D4": 335.9, "ωB97M(2)": 338.2, "CCSD(T)": 329.1}, {"member": "SeF2 (Z = F)", "note": "It's within the check.", "ωB97M-V": 347.5, "PBE0-D3(BJ)": 341.3, "r²SCAN-D4": 350.3, "ωB97M(2)": 349.0, "CCSD(T)": 340.4}, {"member": "SeFCl (Z = Cl)", "note": "It's within the check.", "ωB97M-V": 327.3, "PBE0-D3(BJ)": 320.3, "r²SCAN-D4": 328.6, "ωB97M(2)": 328.6, "CCSD(T)": 318.9}], "agreement": {"margin": 4.0, "all methods": {"on_each_member's_sign": {"agree": 4, "disagree": 0}, "on_each_pair's_order": {"agree": 6, "disagree": 0}}, "PBE0-D3(BJ) against ωB97M-V": {"on_each_member's_sign": {"agree": 4, "disagree": 0}, "on_each_pair's_order": {"agree": 6, "disagree": 0}, "mean_difference": -6.58, "mean_absolute_difference_as_percent_of_the_mean_size": 2.0, "mean_absolute_difference_in_changes_between_members_as_percent_of_their_mean_size": 6.0}, "r²SCAN-D4 against ωB97M-V": {"on_each_member's_sign": {"agree": 4, "disagree": 0}, "on_each_pair's_order": {"agree": 6, "disagree": 0}, "mean_difference": 0.6, "mean_absolute_difference_as_percent_of_the_mean_size": 0.4, "mean_absolute_difference_in_changes_between_members_as_percent_of_their_mean_size": 14.9}, "ωB97M(2) against ωB97M-V": {"on_each_member's_sign": {"agree": 4, "disagree": 0}, "on_each_pair's_order": {"agree": 6, "disagree": 0}, "mean_difference": 1.35, "mean_absolute_difference_as_percent_of_the_mean_size": 0.4, "mean_absolute_difference_in_changes_between_members_as_percent_of_their_mean_size": 1.1}, "CCSD(T) against ωB97M-V": {"on_each_member's_sign": {"agree": 4, "disagree": 0}, "on_each_pair's_order": {"agree": 6, "disagree": 0}, "mean_difference": -7.73, "mean_absolute_difference_as_percent_of_the_mean_size": 2.3, "mean_absolute_difference_in_changes_between_members_as_percent_of_their_mean_size": 4.4}}}, {"quantity": "the length of the bond that breaks, in Å", "methods_and_checks": ["Relaxed in PBE0-D3(BJ), in the DFT code. On 33 measured gas-phase bond lengths, PBE0-D3(BJ) is off by a mean of 0.009 Å (0.5%), and passes the marks that were set beforehand."], "members": [{"member": "SeHF (Z = H)", "PBE0-D3(BJ)": 1.753}, {"member": "SeMeF (Z = Me)", "PBE0-D3(BJ)": 1.761}, {"member": "SeF2 (Z = F)", "PBE0-D3(BJ)": 1.73}, {"member": "SeFCl (Z = Cl)", "PBE0-D3(BJ)": 1.743}]}]}